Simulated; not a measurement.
{"formula": "SiC", "space_group": "F-43m", "property": "a dopant's or impurity's charge states, levels and formation energy", "of": {"defect": "N on C's site"}, "series": ["Guests on C's site in SiC (F-43m)", "N on C's site in different crystals"], "results": {"r²SCAN": {"method": {"name": "r²SCAN supercell at one k-point, searched from several starting structures in PBEsol, corrected for its size, and set against HSE06's band edges, with the energies of the states that are stable or nearly so from a larger supercell of 144 atoms", "program": "VASP 6.6.1 for the supercells and the alignment of the band edges, and our DFT code for the host's permittivities, gap in HSE06 and competing phases, with our own scripts for the search, the relaxations and the size correction", "known_error": "As it's run here, 16 levels of single donors were 0.12 eV from measured ones on average, or 39% of their mean depth. It gave no value for 4 more, which may be the harder ones. The tests of the method as it's run here weren't blind: the calculation, and our rules for which values count, were refined after results on those cases had been seen, though nothing was fitted to them. With earlier builds and no larger supercell, a blind test missed our pass mark on 20 donors, whose depths were 0.15 eV from measured ones on average (75% of the mean depth). Formation energies were checked only for 8 interstitial 3d metals in Si, and were 0.43 eV (16%) from measured ones on average, and mostly too low.", "formation_energies": "They are VASP's, all raised by 0.08 eV, which is our DFT code's difference from it on single points at a charge of +1, each with its own elements. That is because VASP's PAW files here are lighter."}, "values": {"host_band_gap_in_HSE06_eV": 2.23, "stable_charges": [1, 0], "further_charges_may_be_stable": true, "transition_levels": [{"charges": "+1/0", "rests_on": "a hydrogen-like model with r²SCAN's band mass", "above_valence_band_eV": 2.19, "below_conduction_band_eV": 0.04, "kind": "shallow donor"}], "formation_energy_with_fermi_level_at_valence_band_top_eV": {"+1": -1.24, "0": 0.94}, "formation_energy_with_fermi_level_in_mid_gap_eV": -0.13, "growth_for_these_energies": {"favours_the_defect": "most", "chemical_potentials_from_elements_at_0_K_eV": {"N": -2.23, "C": -0.59}, "in_equilibrium_with": ["elemental Si", "solid Si₃N₄ from the Materials Project"]}}, "bader_charges": {"method": "Bader's partition of r²SCAN's density in our DFT code, on VASP's structures and spins, in units of e. They are usually much smaller than formal charges.", "by_the_cell's_charge": {"+1": {"guest": -2.37, "atom_that_it_replaces": -2.89, "nearest_neighbours": [{"element": "Si", "count": 4, "mean_charge": 2.92, "in_the_perfect_crystal": 2.89}]}}}, "second_code": {"method": "Our DFT code repeated the stable states in r²SCAN as single points on VASP's structures and spins, with its own PAW files and its own energies of the elements. It then searched each for a lower electronic state, with the spin free and the atoms held. The structures, the band edges, any change in a larger supercell and any hydrogen-like estimate are taken from the first calculation, so those aren't checked.", "formation_energy_from_the_elements_in_mid_gap": {"VASP_eV": -1.85, "dft_eV": -1.77, "difference_as_percent": 4.1}, "search_by_charge": {"+1": "It found no state more than 0.05 eV lower."}}}, "HSE06": {"method": {"name": "HSE06 supercell at one k-point, with the atoms relaxed from where r²SCAN left them after a search in PBEsol, and corrected for its size, with r²SCAN's changes of energy in a larger supercell of 144 atoms", "program": "Our DFT code, after the semilocal runs in VASP 6.6.1, with our own scripts for the search, the relaxations and the size correction", "known_error": "As it's run here, 19 levels of single donors were 0.10 eV from measured ones on average, or 32% of their mean depth. It gave no value for 1 more, which may be the harder ones. The tests of the method as it's run here weren't blind: the calculation, and our rules for which values count, were refined after results on those cases had been seen, though nothing was fitted to them. With an earlier build of VASP, no larger supercell and the atoms held, a blind test missed our pass mark on 20 donors, whose depths were 0.13 eV from measured ones on average (59% of the mean depth)."}, "values": {"host_band_gap_eV": 2.23, "stable_charges": [1, 0], "further_charges_may_be_stable": true, "transition_levels": [{"charges": "+1/0", "rests_on": "a hydrogen-like model with r²SCAN's band mass", "above_valence_band_eV": 2.19, "below_conduction_band_eV": 0.04, "kind": "shallow donor"}]}}, "DD-RSH-CAM": {"method": {"name": "DD-RSH-CAM supercell at one k-point, with the atoms relaxed from where r²SCAN left them after a search in PBEsol, and corrected for its size, with r²SCAN's changes of energy in a larger supercell of 144 atoms", "program": "Our DFT code, after the semilocal runs in VASP 6.6.1, with our own scripts for the search, the relaxations and the size correction", "known_error": "As it's run here, 20 levels of single donors were 0.15 eV from measured ones on average, or 50% of their mean depth, and mostly too deep. The tests of the method as it's run here weren't blind: the calculation, and our rules for which values count, were refined after results on those cases had been seen, though nothing was fitted to them. With an earlier build of VASP, no larger supercell and the atoms held, a blind test missed our pass mark on 17 donors, whose depths were 0.19 eV from measured ones on average (79% of the mean depth)."}, "values": {"host_band_gap_eV": 2.44, "stable_charges": [1, 0], "further_charges_may_be_stable": true, "transition_levels": [{"charges": "+1/0", "rests_on": "a hydrogen-like model with r²SCAN's band mass", "above_valence_band_eV": 2.4, "below_conduction_band_eV": 0.04, "kind": "shallow donor"}]}}}, "agreement": "The functionals r²SCAN, HSE06 and DD-RSH-CAM agree that this defect can turn positive (a donor level), and that it is stable at a charge of +1 and 0. A level counts here however deep it is, and needn't dope the crystal. Further charges may be stable in each. The one level that can be compared is (+1/0): r²SCAN, HSE06 and DD-RSH-CAM make it shallow by the same hydrogen-like model, and differ by under 1% of the gap. These results aren't independent: the hybrids start from r²SCAN's structures and spins, or from each other's, and try no other charge, and r²SCAN takes HSE06's band edges.", "formation_energy_from_the_elements_in_mid_gap": {"about": "The guest comes from its element at 0 K, and any atom that it replaces returns to its own, so no compound limits their chemical potentials. The Fermi level is in the middle of HSE06's gap, and each method has its own lowest charge there. The elements have r²SCAN's structures and magnetic orders in each method, but for weak moments and moves worth under 0.05 eV, and any change that r²SCAN found in a larger supercell is added in each. Unless it's noted otherwise, the r²SCAN and rev-vdW-DF2 values are VASP's, shifted by our DFT code's difference from it on single points in r²SCAN. The HSE06 value comes from the same code and supercells as its levels, with no dispersion forces. The rev-vdW-DF2 value comes from single points in VASP on r²SCAN's structures and spins, at each charge within 0.5 eV of the lowest in r²SCAN. HSE06's and rev-vdW-DF2's formation energies haven't been checked against measurements.", "r²SCAN": {"program": "VASP, shifted towards our DFT code", "charge": 1, "energy_eV": -1.77}, "HSE06": {"program": "our DFT code", "charge": 1, "energy_eV": -1.59, "by_charge_with_fermi_level_at_valence_band_top_eV": {"+1": -2.71}}, "rev-vdW-DF2": {"program": "VASP, shifted towards our DFT code", "charge": 1, "energy_eV": -1.76}, "agreement": {"on_the_sign": "they agree", "spread_eV": 0.18, "spread_as_percent_of_the_mean_size": 11}}, "explaining_quantities": {"about": "These are for the first supercell, and the charges that came out stable, except those whose energy is only an estimate. Each functional relaxes from the last one's structure, and stops once it's predicted to gain under 8 meV more (16 in r²SCAN, after its first step), so distances may be a few hundredths of an Å off its own minimum, or still the last one's. One k-point can split bonds that should be equal, by as much as 6% for a soft centre in a narrow gap, and so a splitting of that size doesn't show a real distortion. A guest's move off its site may be false too. Orbitals are Kohn–Sham ones at the supercell's one k-point, which misses the band edges, and count from that functional's own valence-band top with no correction for the cell's charge, so they aren't transition levels. The nearest atoms needn't all be bonded.", "host_band_edges_on_r²SCAN's_structure_with_the_mean_potentials_aligned": {"r²SCAN": {"valence_band_top_eV": 0.0, "conduction_band_bottom_eV": 1.72}, "HSE06": {"valence_band_top_eV": -0.49, "conduction_band_bottom_eV": 1.74}}, "host_static_permittivity_in_r²SCAN_principal_values": [9.9, 9.9, 9.9], "r²SCAN": {"moments_and_shares": "within VASP's atomic spheres", "nearest_atoms_of_the_replaced_atom_Å": {"Si": [1.89, 1.89, 1.89, 1.89]}, "by_charge": {"+1": {"no_atom_moved_in_this_functional": true, "nearest_atoms_Å": {"Si": [1.91, 1.91, 1.91, 1.91]}, "guest_off_its_site_Å": 0.0, "largest_move_of_a_host_atom_Å": 0.02, "the_cell's_moment_μB": 0, "highest_filled_orbital": {"eV": -0.21, "percent_on_the_guest": 1}, "lowest_empty_orbital": {"eV": 2.31, "percent_on_the_guest": 4}}}}, "HSE06": {"moments_and_shares": "Hirshfeld's and Voronoi's, in our DFT code", "nearest_atoms_of_the_replaced_atom_Å": {"Si": [1.89, 1.89, 1.89, 1.89]}, "by_charge": {"+1": {"no_atom_moved_in_this_functional": true, "nearest_atoms_Å": {"Si": [1.91, 1.91, 1.91, 1.91]}, "guest_off_its_site_Å": 0.0, "largest_move_of_a_host_atom_Å": 0.02, "the_cell's_moment_μB": 0, "highest_filled_orbital": {"eV": -0.22, "percent_on_the_guest": 1}, "lowest_empty_orbital": {"eV": 2.84, "percent_on_the_guest": 2}}}}, "DD-RSH-CAM": {"moments_and_shares": "Hirshfeld's and Voronoi's, in our DFT code", "nearest_atoms_of_the_replaced_atom_Å": {"Si": [1.89, 1.89, 1.89, 1.89]}, "by_charge": {"+1": {"no_atom_moved_in_this_functional": true, "nearest_atoms_Å": {"Si": [1.91, 1.91, 1.91, 1.91]}, "guest_off_its_site_Å": 0.0, "largest_move_of_a_host_atom_Å": 0.02, "the_cell's_moment_μB": 0, "highest_filled_orbital": {"eV": -0.23, "percent_on_the_guest": 1}, "lowest_empty_orbital": {"eV": 3.08, "percent_on_the_guest": 1}}}}}, "structure": {"host": {"relaxed_in": "r²SCAN", "relaxed_by": "our DFT code", "cell": {"a": 4.357}, "sites": [["Si", "4a", 0, 0, 0], ["C", "4c", 0.25, 0.25, 0.25]], "starting_structure": "a measured one from the Crystallography Open Database"}, "defect_in_r²SCAN": {"supercell_vectors_Å": [[0.0, -4.357, 8.713], [8.713, 0.0, 4.357], [-4.357, 8.713, 0.0]], "the_16_nearest_atoms_from_the_guest_by_charge_Å": {"+1": [["Si", 1.1, -1.1, 1.1], ["Si", -1.1, -1.1, -1.1], ["Si", 1.1, 1.1, -1.1], ["Si", -1.1, 1.1, 1.1], ["C", -0.01, -2.16, 2.16], ["C", -2.16, 0.01, -2.16], ["C", 2.17, -2.16, 0.0], ["C", 2.16, 0.01, 2.17], ["C", -0.01, 2.17, -2.16], ["C", 0.01, -2.16, -2.17], ["C", -2.17, 2.16, 0.0], ["C", 2.17, 0.0, -2.16], ["C", -2.17, -2.17, 0.0], ["C", 2.16, 2.17, 0.01], ["C", 0.0, 2.17, 2.17], ["C", -2.17, 0.0, 2.17]]}}}, "notes": {"on all the methods": ["Charges from +1 to −1 were calculated, in a supercell of 72 atoms whose images lie 9.7 Å apart. There, at one mean-value k-point, away from Γ, VASP relaxed 13 defect structures with PBEsol, and then, with r²SCAN, the best at each charge that the defect held. A relaxation stops, often at its first step in the second functional, once it is predicted to gain under 4 meV more in the first or 8 meV in the second (16 after its first step), and that gain is counted. One that runs out of steps may have up to 50 meV left. The size correction (after Kumagai and Oba) uses a static permittivity of 9.9. Of the structures in PBEsol, 4 began from random distortions, at a charge of +1. Where PBEsol left other forms near the best there, the lowest few were relaxed in r²SCAN too. That stage found no clearly lower state that is counted.", "At a charge of +1, it has 4 Si at 1.91 Å, where C had 4 Si at 1.89 Å.", "At a charge of −1 the extra electrons spread widely from each of the search's usual starting structures that settled in PBEsol, whose conduction band lies too low. So three distorted starting structures were relaxed again at a k-point where that band lies 0.87 eV higher. None gave a settled structure with those electrons localised in the gap. A DX centre isn't ruled out.", "Only the nearest neighbours are listed, so longer bonds may be left out.", "Every value leaves out spin–orbit coupling, which in r²SCAN hardly changes the host's gap.", "The host was relaxed with its symmetry kept. On a coarser k-mesh that both codes took, VASP's gap with the supercell's PAW files differs from our DFT code's in HSE06 by +0.004 eV (+0.2%), and in DD-RSH-CAM by +0.025 eV (+1.0%).", "DD-RSH-CAM's share of exact exchange comes from the electronic permittivity in r²SCAN, and wasn't made self-consistent. Fitted to the screening in the random-phase approximation on r²SCAN's bands, its inverse range is 1.45 Å⁻¹.", "The search can still miss a lower structure. In 91 settled defects of a random sample, twelve further random starting structures at each charge that they held lowered the least energy at some Fermi level by over 0.1 eV in 11, in r²SCAN's first supercell. The median of those falls was 0.4 eV (17% of the gap), and the largest 1.9 eV. Counting unstable charges too, 27 of 424 states fell by over 0.1 eV. This record's values include no such further random structures.", "To scale any error here, 0.1 eV is 4.5% of this crystal's gap in HSE06. The tests and other runs of ours that the methods' notes cite mostly used earlier builds of the programs."], "on r²SCAN": ["Aligned by the mean electrostatic potential, HSE06's valence-band top lies 0.49 eV below r²SCAN's, and its conduction-band bottom 0.01 eV above r²SCAN's, whose gap is 1.72 eV with the supercell's settings. Unless it is said below, a deep level stays put while those edges move, so its depth changes by that edge's shift.", "With r²SCAN, VASP also relaxed the states that are stable or nearly so in a larger supercell, of 144 atoms whose images lie 12.7 Å apart, and corrected them likewise. That changed their energies by 0.00 eV at +1. The results include those changes, while the structures are the first cell's. Any other charge takes the change of the nearest one that was repeated. Counting from the valence-band top, the first cell alone gave (+1/0) shallow, about 0.041 eV from the conduction-band bottom by a hydrogen-like model.", "The level (+1/0) is shallow: no deeper state of its electron was found by a search that began in PBEsol, and a hydrogen-like model with a calculated band mass of 0.29 free-electron masses binds it by roughly 0.041 eV.", "N₂ is taken as no richer than at 1000 K and 1 bar, and all else is at 0 K. With the Fermi level less than 1.24 eV above the valence-band top its energy is below zero, so it would form until it had pushed the Fermi level back.", "The chemical potentials rest on energies at 0 K in r²SCAN, by our DFT code, of the elements, the host and any competing phases, each relaxed within its symmetry and searched for lower magnetic states in small cells. Those phases were picked from lists of known and predicted crystals by earlier calculations and learned potentials' estimates, so one may have been missed. Unmeasured cells that seem to be only the host with a little of the guest weren't counted."], "on HSE06": ["Our DFT code then relaxed the perfect cell and two of the defect's structures in HSE06, on the same lattice. The perfect cell's atoms hardly moved. The valence-band top is the perfect cell's highest level, moved by HSE06's step from its k-point to the true top, and the gap of 2.2 eV is HSE06's by our DFT code.", "At each structure's end our DFT code searched for a lower electronic state, with the net spin free. The atoms were held in that search, so it can miss a state that is lower only once they have moved. For the states that count it found none more than 0.03 eV lower.", "With r²SCAN, VASP also relaxed the states that are stable or nearly so in a larger supercell, of 144 atoms whose images lie 12.7 Å apart, and corrected them likewise. That changed their energies by 0.00 eV at +1. HSE06 wasn't run in that cell, and its energies at those charges are given the same changes. Any other charge takes the change of the nearest one that was repeated.", "As the Fermi level rises through the gap, the defect's charge goes from +1 to 0. (+1/0) is shallow: no deeper state of its electron was found, and a hydrogen-like model with a calculated band mass of 0.29 free-electron masses binds it by roughly 0.041 eV. No negative state was found to be stable in the gap.", "Counting from the valence-band top, the study from r²SCAN's energies, in the same gap, has (+1/0) shallow, about 0.041 eV from the conduction-band bottom by a hydrogen-like model.", "In HSE06 some of the charge is in a band at a charge of 0, so that state is left out.", "The defect's own relaxation in HSE06 gained 0.00 eV at +1.", "These further numbers aren't settled. A state at a charge of 0 isn't counted, since some of the charge is in a band. If it is counted, then by HSE06's own states, at +1 and 0, (+1/0) lies 0.28 eV inside the conduction band. The energy of so spread an electron depends on the cell. At its one k-point, the perfect crystal's lowest empty level lies 0.73 eV above the conduction-band bottom, and the electron gains up to 0.18 eV by exchange with itself.", "A shallow level's depth isn't the hybrid's own, since the model takes the mass and permittivity that the study in r²SCAN used."], "on DD-RSH-CAM": ["Our DFT code then relaxed the perfect cell and two of the defect's structures in DD-RSH-CAM, on the same lattice. The perfect cell's atoms hardly moved. The valence-band top is the perfect cell's highest level, moved by DD-RSH-CAM's step from its k-point to the true top, and the gap of 2.4 eV is DD-RSH-CAM's by our DFT code. DD-RSH-CAM's share of exact exchange falls from 100% at short range to 15% at long range, which is the inverse of the crystal's electronic permittivity, and is half way between at 0.3 Å.", "At each structure's end our DFT code searched for a lower electronic state, with the net spin free. The atoms were held in that search, so it can miss a state that is lower only once they have moved. For the states that count it found none more than 0.03 eV lower.", "With r²SCAN, VASP also relaxed the states that are stable or nearly so in a larger supercell, of 144 atoms whose images lie 12.7 Å apart, and corrected them likewise. That changed their energies by 0.00 eV at +1. DD-RSH-CAM wasn't run in that cell, and its energies at those charges are given the same changes. Any other charge takes the change of the nearest one that was repeated.", "As the Fermi level rises through the gap, the defect's charge goes from +1 to 0. (+1/0) is shallow: no deeper state of its electron was found, and a hydrogen-like model with a calculated band mass of 0.29 free-electron masses binds it by roughly 0.041 eV. No negative state was found to be stable in the gap.", "Counting from the valence-band top, the study from r²SCAN's energies, in HSE06's gap of 2.2 eV, has (+1/0) shallow, about 0.041 eV from the conduction-band bottom by a hydrogen-like model.", "In DD-RSH-CAM some of the charge is in a band at a charge of 0, so that state is left out.", "The defect's own relaxation in DD-RSH-CAM gained 0.00 eV at +1.", "These further numbers aren't settled. A state at a charge of 0 isn't counted, since some of the charge is in a band. If it is counted, then by DD-RSH-CAM's own states, at +1 and 0, (+1/0) lies 0.14 eV inside the conduction band. The energy of so spread an electron depends on the cell. At its one k-point, the perfect crystal's lowest empty level lies 0.74 eV above the conduction-band bottom, and the electron gains up to 0.31 eV by exchange with itself.", "A shallow level's depth isn't the hybrid's own, since the model takes the mass and permittivity that the study in r²SCAN used."]}, "run_times": ["HSE06 single point, with a search for lower states, in our DFT code (72 atoms): 14 s on one H200.", "HSE06 relaxation, with a search for lower states, in our DFT code, 3 runs (72 atoms): 11 to 17 s each on one H100.", "HSE06 band edges of the host in our DFT code (2 atoms): 9 s on 16 vCPUs (AMD EPYC).", "DD-RSH-CAM single point, with a search for lower states, in our DFT code (72 atoms): 29 s on one H100.", "DD-RSH-CAM relaxation, with a search for lower states, in our DFT code (72 atoms): 14 s on one H100.", "DD-RSH-CAM band edges of the host in our DFT code (2 atoms): 8 s on 16 vCPUs (AMD EPYC).", "DD-RSH-CAM relaxation, with a search for lower states, in our DFT code, 2 runs (72 atoms): 18 to 20 s each on one H200.", "HSE06 single point of a reference in our DFT code, 2 runs (2 to 4 atoms): 8 to 26 s each on 8 vCPUs (AMD EPYC).", "r²SCAN single point, with a search for lower states, in our DFT code, 2 runs (72 atoms): 23 to 25 s each on 8 vCPUs (AMD EPYC).", "r²SCAN single point of a reference in our DFT code, 2 runs (2 to 4 atoms): 3 to 4 s each on 8 vCPUs (AMD EPYC)."]}